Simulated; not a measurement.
{"formula": "YbIrGe", "space_group": "Pnma", "property": "magnetic moments under pressure", "method": {"name": "r²SCAN, from cells of slightly less and more volume with the shape and atoms relaxed, at 0 K", "program": "dft", "known_error": "In our tests of r²SCAN on three strongly magnetic metals, the net moment's fall with pressure was within 12% of the measured one in two of them, but three times too small in YFe₂, and in 29 crystals whose d ln m/d ln V was 1 or more, another meta-GGA found no magnetic order in half, and typically differed by a factor of two in the rest."}, "notes": ["The values leave out spin–orbit coupling.", "The remaining notes are on the crystal's structure and ground state.", "r²SCAN binds trivalent Yb too weakly, by about 0.6 eV for each Yb atom beyond its usual error, and divalent YbCl₂ by 0.4, in our tests against measurement. It also puts Yb's filled 4f levels too high, which narrows the gap of a compound of divalent Yb or closes it."], "caution": "Some of these results are doubtful; see the notes after them.", "structure": {"cell": {"a": 6.958, "b": 4.288, "c": 7.381}, "sites": [["Yb", "4c", 0.0028, 0.25, 0.1857], ["Ir", "4c", 0.158, 0.25, 0.5643], ["Ge", "4c", 0.2973, 0.25, 0.8881]], "relaxed_in": "r²SCAN", "starting_structure": "a measured one from the Crystallography Open Database"}, "values": {"log_moment_slope_with_log_volume": null, "hydrostatic_bulk_modulus_GPa": 131}, "ground_state": {"method": "r²SCAN", "program": "dft", "energy_above_hull_meV_per_atom": 0, "magnetic_order": "antiferromagnetic", "kind_of_order_is_decided_in_this_method": false}, "notes_on_the_results": {"notes": ["With 2% less and more volume (steps of 0.02 in ln V), and the shape and atoms relaxed, in the same magnetic order, the pressure changes by +2.75 and −2.49 GPa, which is a bulk modulus of 131 GPa. Each 1% of volume changes a by 0.41%, b by 0.34% and c by 0.25%.", "The integral of the spin density's size, which is 0.13 μB per atom, changes by +0.80% when squeezed and by −1.28% when stretched, but some spins turn over, so no slope is given.", "Its elastic constants didn't settle whether the structure is mechanically stable, and these results are for it with its symmetry kept.", "The remaining notes are on the crystal's structure and ground state.", "The magnetic order is undecided, since the lowest states are too close to rank with confidence. DFT often gives a metal weak moments that the real one lacks, so this one's may not be real.", "Spin–orbit coupling takes the ground state's density of states at the Fermi level from 1.57 to 2.09 per eV per atom. So large a change may come from a sharp peak, and is then unreliable.", "Spin–orbit coupling takes the ground state's largest spin moment from 0.38 to 0.26 μB."]}, "run_times": {"this_property": ["r²SCAN relaxation in a fixed cell, 5 runs (12 atoms, 400 k-points, spin-polarised): from 3.6 min (3 steps) to 13 min (4 steps) on 16 vCPUs, summing to 46 min.", "r²SCAN relaxation in a fixed cell (12 atoms, 400 k-points, spin-polarised, 3 steps): 26 min on 32 vCPUs (Intel Xeon).", "r²SCAN relaxation in a fixed cell, with its SCF unconverged (12 atoms, 400 k-points, spin-polarised): 5.2 min on 16 vCPUs (Intel Xeon).", "Together these used 28 vCPU-hours."]}}